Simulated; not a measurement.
{"material": "amorphous SiO₂/largely crystalline HfO₂ with an oxide layer of 75% Al and 25% Pb", "family": "dipole layers between amorphous silica and largely crystalline hafnia", "design": {"dopant": "Pb", "codopant": "Al", "share": 75}, "added_cations_1e14_per_cm2": {"Al": 5.44, "Pb": 1.81}, "method": "Learned potentials made this structure. NEP89 quenched the two films, and PET-MAD relaxed them, and then, with every mass set to 25 u, melted the middle of the stack at 5000 K, held it at 3200 K for 4.5 ps, cooled it to 1400 K in 9 ps and then to 100 K, and relaxed it. r²SCAN at 500 eV (PAW, Γ point, dipole correction) then relaxed it for up to 12 steps, towards 0.12 eV/Å. Atoms tagged 0 stayed where the potentials put them, and those tagged 2 moved as one body. The undoped stacks' and crystalline oxides' values were calculated beforehand in the DFT code, with the same PAW files. A threshold shift is the vacuum step of a blank, which is the same stack with a layer of HfO₂, less this stack's.", "check_against_measurements": "This method missed its check: for six elements, differences between mean shifts were 0.32 V off, where 0.25 was allowed and predicting no change gives 0.44. That supports a large change's direction, and not its size. The other quantities are unchecked. Measured with Al alone, in other stacks: +40 mV for each 10¹⁴/cm² (Suarez-Segovia et al., IEEE Electron Device Letters), and +0.12 V for 0.56 nm of its oxide (Zheng et al., IEEE Transactions on Electron Devices, 2022). No measured shift was compared for Pb.", "limits": "There is no silicon channel, gate metal or fixed charge, and the layer was put at the interface by hand. The potentials have no explicit long-range electrostatics. PET-MAD's energies favour large dipoles more than r²SCAN's do, so it probably exaggerates differences between layers. The slab's free faces can set its gap. The melt's height is fixed by an assumed volume for each oxide, which the added thickness mostly repeats.", "note": "This is one small glass. Its step scatters from glass to glass by 0.6 to 1.2 V, depending on the layer, so only the mean of many is a prediction. A state's shares are as the DFT code divides it among the atoms, and another division would give other shares.", "zero_of_the_shifts": "The blank only adds HfO₂ to HfO₂, which should shift nothing, yet its vacuum step lies 0.26 ± 0.05 V from that of the stack with no layer, for an unknown cause. So the zero of these shifts is unsure by about that much, and those from the blank were mostly more negative than the measured ones. This layer's mean shift is negative from the blank and positive from the stack with no layer, so the calculation doesn't show which way it moves a threshold.", "threshold_shift_of_all_cells_V": {"mean": -0.208, "standard_error": 0.081, "cells": 128, "mean_from_the_stack_with_no_layer": 0.057}, "r2SCAN": {"vacuum_step_hafnia_less_silica_eV": -0.733, "slab_gap_eV": 3.837, "highest_filled_state_shares": {"O": 0.96, "Si": 0.0, "Hf": 0.04, "Al": 0.0, "Pb": 0.0}, "lowest_empty_state_shares": {"O": 0.47, "Si": 0.01, "Hf": 0.47, "Al": 0.02, "Pb": 0.02}, "threshold_shift_V": -0.892, "largest_force_left_eV_per_angstrom": 0.087, "dopants": {"Al": {"effective_coordination_number": 4.17, "oxygen_bond_angstrom": 1.802, "share_of_its_oxygens_on_Si": 0.45, "share_of_its_oxygens_on_Hf": 0.68}, "Pb": {"effective_coordination_number": 4.11, "oxygen_bond_angstrom": 2.43, "share_of_its_oxygens_on_Si": 0.89, "share_of_its_oxygens_on_Hf": 0.33}}, "Si_O_Si_bridges": 39, "oxygens_on_one_Si": 18, "O_O_bonds": 0}, "structure_from_the_learned_potentials": {"cell_angstrom": [10.5, 10.5, 29.0], "elements": "O Si O O O O O O O O O O O Si Si Si O O Si Si O O O O Si Si O Si Si O Si O Si O O O O Si O Si Si O O O Si O O O O O Si O O O O O O O Si O Si O Si O O Si Si Si Si O O O O Hf O O O Hf O O O Hf O O Hf O O Hf Hf O O Hf O O O O Hf O O O O Hf Hf O Hf O Hf Hf O Hf O O O Hf O O Hf O O Hf O O O Hf Hf O Hf O O O O Hf Hf O O Hf O O O O O Hf O O Al Al O Pb Al Al Al O O O O O O Pb O Al O O O", "tags": "1001100011101111001100100000111001101100011111010110100111100001110011001211212221112211222111111221212222212112122211212211211122122112211122211111111111111111111", "positions_angstrom": [[3.109, 0.456, 16.973], [8.002, 7.991, 6.163], [7.133, 3.147, 7.534], [7.754, 6.777, 9.709], [0.796, 4.044, 12.845], [8.863, 3.274, 5.626], [6.727, 7.056, 5.777], [1.797, 2.548, 8.613], [0.228, 6.806, 12.646], [6.315, 5.736, 12.873], [4.076, 7.773, 9.826], [3.029, 1.208, 6.699], [0.773, 9.396, 11.784], [3.444, 1.987, 16.564], [7.398, 2.396, 13.911], [6.17, 6.992, 13.976], [7.755, 9.486, 5.502], [6.931, 1.698, 5.278], [5.344, 4.41, 12.99], [2.936, 1.072, 13.768], [6.109, 5.636, 7.91], [7.339, 0.576, 7.638], [7.894, 2.981, 12.393], [2.779, 5.827, 8.515], [5.842, 5.8, 6.322], [6.678, 1.872, 8.405], [9.803, 2.257, 8.082], [6.895, 0.259, 6.079], [3.494, 9.267, 9.655], [2.471, 6.684, 17.336], [0.82, 2.514, 12.282], [10.271, 7.116, 8.294], [10.006, 3.238, 6.764], [1.866, 9.022, 9.451], [5.498, 3.369, 11.751], [5.298, 10.439, 6.081], [7.37, 4.393, 10.138], [6.957, 3.138, 11.052], [10.113, 4.796, 7.21], [2.876, 5.554, 6.915], [8.895, 7.682, 8.953], [6.993, 1.887, 10.011], [6.911, 0.926, 13.793], [10.178, 9.03, 14.043], [0.741, 8.3, 12.968], [2.345, 1.9, 12.502], [8.03, 8.326, 7.748], [2.66, 5.895, 11.115], [1.516, 6.285, 6.33], [3.934, 10.186, 10.87], [0.503, 9.478, 10.178], [4.183, 9.732, 8.247], [10.482, 0.767, 15.934], [0.881, 2.665, 6.114], [4.234, 6.1, 6.192], [9.568, 8.71, 10.008], [6.859, 4.183, 17.112], [4.188, 0.05, 13.606], [3.61, 6.24, 9.881], [3.01, 3.944, 6.722], [10.464, 6.344, 6.871], [6.355, 4.455, 5.507], [4.367, 0.51, 7.285], [10.364, 1.531, 13.14], [0.237, 0.458, 9.637], [6.573, 5.656, 9.46], [2.219, 2.569, 7.033], [7.271, 3.165, 5.922], [0.411, 2.005, 9.277], [5.111, 5.59, 10.164], [9.401, 7.14, 5.864], [5.075, 1.674, 8.187], [7.256, 2.141, 19.994], [9.162, 10.108, 23.295], [4.919, 2.631, 16.806], [7.442, 7.42, 20.071], [5.662, 8.644, 21.901], [8.774, 4.782, 17.188], [2.162, 0.867, 21.715], [2.163, 3.393, 21.903], [7.413, 0.901, 23.67], [8.958, 8.234, 19.058], [3.131, 2.174, 14.976], [9.017, 5.921, 15.581], [7.411, 7.526, 22.191], [3.911, 6.152, 23.662], [5.077, 8.06, 13.43], [9.066, 7.915, 15.624], [2.163, 10.11, 23.296], [3.913, 8.96, 23.722], [9.16, 0.862, 21.712], [5.644, 6.71, 19.542], [5.512, 4.782, 19.218], [3.868, 8.499, 15.842], [5.305, 9.04, 19.541], [0.299, 7.707, 19.948], [2.073, 5.634, 13.004], [3.913, 0.902, 23.666], [2.163, 8.642, 21.904], [9.102, 6.241, 18.333], [5.663, 6.118, 21.71], [2.028, 7.005, 19.284], [3.912, 2.277, 22.195], [9.162, 3.388, 21.906], [5.662, 4.861, 23.291], [7.409, 3.712, 23.721], [3.911, 7.528, 22.193], [4.389, 9.43, 17.854], [7.411, 8.96, 23.718], [1.134, 9.926, 17.289], [1.901, 10.432, 14.326], [0.414, 3.709, 23.721], [3.91, 4.932, 16.377], [5.663, 10.111, 23.295], [9.164, 8.639, 21.903], [0.41, 6.15, 23.671], [9.116, 1.194, 19.492], [3.783, 7.097, 20.141], [9.166, 6.111, 21.71], [2.1, 3.164, 19.552], [2.157, 6.116, 21.712], [3.913, 3.711, 23.721], [1.644, 4.963, 18.967], [1.884, 4.864, 16.687], [0.412, 7.522, 22.196], [3.964, 2.604, 19.933], [5.749, 2.884, 18.79], [0.413, 2.219, 20.003], [0.413, 8.959, 23.722], [7.412, 6.153, 23.662], [6.087, 3.566, 14.302], [2.162, 4.86, 23.294], [7.411, 2.274, 22.196], [7.877, 10.064, 19.676], [5.416, 0.749, 18.53], [0.413, 2.274, 22.195], [5.662, 3.394, 21.9], [10.247, 10.19, 18.654], [8.87, 2.304, 17.826], [1.576, 5.604, 14.947], [5.665, 0.868, 21.714], [9.162, 4.859, 23.295], [0.41, 0.899, 23.666], [2.525, 9.006, 18.509], [4.15, 6.773, 16.404], [5.518, 4.283, 15.963], [8.192, 8.547, 17.204], [9.147, 5.222, 13.275], [0.181, 0.247, 14.241], [3.638, 8.888, 14.138], [9.667, 2.28, 16.262], [8.533, 2.805, 14.998], [5.127, 7.405, 17.716], [2.391, 2.858, 17.499], [5.624, 6.201, 15.312], [2.282, 7.922, 13.435], [0.022, 3.828, 16.602], [5.881, 10.028, 12.04], [7.603, 7.7, 14.17], [6.17, 0.006, 19.978], [0.354, 8.377, 16.536], [3.864, 4.775, 13.385], [0.324, 2.709, 10.738]]}, "structure_after_r2SCAN": {"cell_angstrom": [10.5, 10.5, 29.0], "elements": "O Si O O O O O O O O O O O Si Si Si O O Si Si O O O O Si Si O Si Si O Si O Si O O O O Si O Si Si O O O Si O O O O O Si O O O O O O O Si O Si O Si O O Si Si Si Si O O O O Hf O O O Hf O O O Hf O O Hf O O Hf Hf O O Hf O O O O Hf O O O O Hf Hf O Hf O Hf Hf O Hf O O O Hf O O Hf O O Hf O O O Hf Hf O Hf O O O O Hf Hf O O Hf O O O O O Hf O O Al Al O Pb Al Al Al O O O O O O Pb O Al O O O", "tags": "1001100011101111001100100000111001101100011111010110100111100001110011001211212221112211222111111221212222212112122211212211211122122112211122211111111111111111111", "positions_angstrom": [[2.863, 0.556, 16.884], [8.002, 7.991, 6.163], [7.133, 3.147, 7.534], [7.745, 6.788, 9.712], [0.608, 4.122, 12.758], [8.863, 3.274, 5.626], [6.727, 7.056, 5.777], [1.797, 2.548, 8.613], [0.04, 6.886, 12.538], [6.104, 5.807, 12.803], [4.075, 7.812, 9.817], [3.029, 1.208, 6.699], [0.693, 9.468, 11.746], [3.199, 2.085, 16.48], [7.174, 2.483, 13.906], [5.939, 7.072, 13.891], [7.755, 9.486, 5.502], [6.931, 1.698, 5.278], [5.15, 4.467, 12.913], [2.731, 1.15, 13.703], [6.109, 5.636, 7.91], [7.339, 0.576, 7.638], [7.716, 3.024, 12.399], [2.779, 5.827, 8.515], [5.842, 5.8, 6.322], [6.678, 1.872, 8.405], [9.803, 2.257, 8.082], [6.895, 0.259, 6.079], [3.445, 9.281, 9.634], [2.224, 6.786, 17.234], [0.643, 2.584, 12.228], [10.271, 7.116, 8.294], [10.006, 3.238, 6.764], [1.83, 8.982, 9.419], [5.345, 3.414, 11.682], [5.298, 10.439, 6.081], [7.298, 4.414, 10.144], [6.827, 3.169, 11.039], [10.113, 4.796, 7.21], [2.876, 5.554, 6.915], [8.895, 7.682, 8.953], [6.941, 1.91, 10.014], [6.674, 1.014, 13.819], [9.964, 9.11, 13.947], [0.554, 8.368, 12.916], [2.161, 1.962, 12.419], [8.03, 8.326, 7.748], [2.579, 5.998, 11.083], [1.516, 6.285, 6.33], [3.802, 10.229, 10.85], [0.484, 9.496, 10.139], [4.183, 9.732, 8.247], [10.278, 0.868, 15.855], [0.881, 2.665, 6.114], [4.234, 6.1, 6.192], [9.54, 8.746, 9.974], [6.61, 4.294, 17.044], [3.992, 0.142, 13.561], [3.576, 6.29, 9.876], [3.01, 3.944, 6.722], [10.464, 6.344, 6.871], [6.355, 4.455, 5.507], [4.367, 0.51, 7.285], [10.174, 1.61, 13.075], [0.28, 0.471, 9.585], [6.538, 5.689, 9.463], [2.219, 2.569, 7.033], [7.271, 3.165, 5.922], [0.402, 2.02, 9.259], [5.069, 5.633, 10.153], [9.401, 7.14, 5.864], [5.075, 1.674, 8.187], [7.014, 2.273, 19.883], [8.901, 10.212, 23.168], [4.675, 2.729, 16.707], [7.187, 7.5, 19.935], [5.4, 8.749, 21.775], [8.535, 4.859, 17.092], [1.901, 0.972, 21.588], [1.902, 3.497, 21.776], [7.151, 1.006, 23.544], [8.7, 8.339, 18.952], [2.884, 2.271, 14.893], [8.765, 5.998, 15.463], [7.15, 7.63, 22.064], [3.649, 6.256, 23.536], [4.841, 8.137, 13.343], [8.818, 7.989, 15.544], [1.901, 10.214, 23.169], [3.652, 9.064, 23.596], [8.899, 0.966, 21.585], [5.378, 6.792, 19.428], [5.152, 4.879, 19.088], [3.634, 8.593, 15.761], [5.042, 9.131, 19.431], [0.037, 7.81, 19.836], [1.884, 5.701, 12.935], [3.651, 1.006, 23.539], [1.901, 8.747, 21.777], [8.896, 6.358, 18.174], [5.402, 6.223, 21.583], [1.77, 7.105, 19.185], [3.651, 2.381, 22.069], [8.901, 3.492, 21.78], [5.401, 4.965, 23.165], [7.148, 3.816, 23.594], [3.649, 7.632, 22.066], [4.147, 9.524, 17.747], [7.15, 9.064, 23.591], [0.89, 10.009, 17.215], [1.697, 10.5, 14.246], [0.152, 3.813, 23.594], [3.664, 5.028, 16.279], [5.402, 10.215, 23.168], [8.902, 8.743, 21.776], [0.148, 6.254, 23.544], [8.855, 1.289, 19.39], [3.523, 7.204, 20.02], [8.904, 6.216, 21.584], [1.841, 3.263, 19.461], [1.895, 6.22, 21.586], [3.651, 3.815, 23.594], [1.402, 5.061, 18.879], [1.651, 4.97, 16.611], [0.15, 7.627, 22.07], [3.699, 2.686, 19.835], [5.49, 2.981, 18.698], [0.149, 2.328, 19.884], [0.151, 9.063, 23.596], [7.15, 6.257, 23.536], [5.872, 3.646, 14.24], [1.9, 4.964, 23.168], [7.15, 2.379, 22.07], [7.603, 10.168, 19.571], [5.156, 0.858, 18.427], [0.151, 2.378, 22.068], [5.401, 3.498, 21.774], [9.985, 10.285, 18.555], [8.637, 2.42, 17.736], [1.358, 5.678, 14.852], [5.403, 0.972, 21.587], [8.901, 4.964, 23.168], [0.149, 1.004, 23.54], [2.271, 9.095, 18.412], [3.9, 6.866, 16.314], [5.273, 4.382, 15.894], [7.929, 8.656, 17.09], [8.942, 5.32, 13.17], [-0.023, 0.324, 14.176], [3.414, 8.986, 14.067], [9.461, 2.376, 16.196], [8.312, 2.921, 14.967], [4.888, 7.496, 17.609], [2.146, 2.957, 17.403], [5.383, 6.29, 15.222], [2.077, 7.977, 13.407], [-0.198, 3.931, 16.512], [5.726, 10.103, 12.058], [7.367, 7.8, 14.062], [5.896, 0.095, 19.866], [0.1, 8.471, 16.449], [3.661, 4.802, 13.305], [0.189, 2.754, 10.676]]}, "run_times": ["melt and quench of 2 cells with the learned potential PET-MAD, 64 runs (163 atoms): 2,264 to 5,360 s each on 4 vCPUs (AMD EPYC, Intel Xeon).", "r²SCAN relaxation, 128 runs (163 atoms): 98 to 851 s each on 16 vCPUs (AMD EPYC, Intel Xeon).", "HSE06 single point, 4 runs (163 atoms): 408 to 839 s each on 16 vCPUs (AMD EPYC, Intel Xeon)."]}